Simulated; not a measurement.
{"formula": "TlGeBr2Cl", "space_group": "Cm", "property": "spin–orbit splittings at the band edges", "method": {"name": "r²SCAN with spin–orbit coupling", "program": "dft", "known_error": "In our tests on 11 semiconductors with no atom heavier than tellurium, r²SCAN's split-off energies were typically 5% under the measured ones (in Carrier and Wei, arXiv:cond-mat/0403409), while its gaps are usually too narrow, and its spin splittings have had only one test against measurement (Sakano et al., arXiv:1205.3005)."}, "notes": ["The bands, and so the gap, were made self-consistent with spin–orbit coupling, with no atom moved.", "Coordinates of k are in the reciprocal axes of the conventional cell.", "The remaining notes are on the crystal's structure and ground state.", "Without spin–orbit coupling, the gap in r²SCAN+rVV10 of a halide of Tl or Pb is typically about 10% too narrow."], "caution": "The crystal's structure or ground state is in some doubt; see the notes after the results.", "values": {"r²SCAN_gap_without_the_coupling_eV": 1.05, "r²SCAN_gap_with_the_coupling_eV": 1.0, "valence_top_at": "near k = (0.99, 0, −0.5)", "conduction_bottom_at": "near k = (1, 0.02, −0.49)", "valence_spin_splitting_meV": 2, "valence_spin_splitting_coefficient_α_eV_Å": 0.22, "conduction_spin_splitting_meV": 25, "conduction_spin_splitting_coefficient_α_eV_Å": 0.76}, "structure": {"cell": {"a": 8.033, "b": 7.645, "c": 5.286, "beta": 95.76}, "sites": [["Tl", "2a", 0, 0, 0], ["Ge", "2a", 0.4409, 0, 0.5374], ["Br", "4b", 0.1598, 0.253, 0.571], ["Cl", "2a", 0.4026, 0, 0.0921]], "relaxed_in": "r²SCAN+rVV10", "starting_structure": "a calculated one, made by putting other elements into a structure from the Materials Project or the Crystallography Open Database and relaxing it with the learned potential PET-OMat"}, "ground_state": {"method": "r²SCAN+rVV10", "program": "dft", "energy_above_hull_meV_per_atom": 46, "magnetic_order": "none"}, "notes_on_the_results": {"notes": ["Without the coupling, neither edge is a threefold level that lies clear of the other bands, so no split-off energy is given.", "Spins at the valence edge: the band's two branches lie 2.3 meV apart. The edge lies 0.006 Å⁻¹ from the zone-boundary point k = (1, 0, −0.5), where time reversal makes them meet, and under 1 meV higher than the band there. Near that point they part by 2αk, with a linear coefficient α of 0.22 eV Å roughly across [0 0 1] and next to nothing along it. The spins circle round the point at right angles to k, in Rashba's pattern. Their component along any one axis makes up at most 53% of their squared length, with each direction of k weighted by its splitting squared. Rashba's pattern makes up 99% of the spins' squared length, with the same weights.", "Spins at the conduction edge: the band's two branches lie 25 meV apart. The edge lies 0.021 Å⁻¹ from the zone-boundary point k = (1, 0, −0.5), where time reversal makes them meet, and 7.1 meV lower than the band there. Near that point they part by 2αk, with a linear coefficient α of 0.76 eV Å along [0 1 0], 0.31 roughly along [1 0 −2], and next to nothing at right angles to both. The spins keep mostly to one axis, roughly along [0 0 1]. Their component along it makes up 91% of their squared length, with each direction of k weighted by its splitting squared. But the spin–orbit field that splits the branches keeps less to one axis than the spins do, since they follow it more fully along some axes than along others. The field's share, which is the largest α² over the sum of α² along α's three principal axes, is 86%, and counts as the overall share. Rashba's pattern makes up 72% of the spins' squared length, with the same weights.", "The remaining notes are on the crystal's structure and ground state.", "The crystal's relaxation moved far from the starting structure."]}, "run_times": {"this_property": ["r²SCAN single point, 2 runs (5 atoms): 5 s (54 k-points) and 9 s (250 k-points) on 4 vCPUs (AMD EPYC).", "r²SCAN single point with band energies, 2 runs (5 atoms, 54 k-points): 7 s (bands at 24 k-points) and 10 s (bands at 125 k-points) on 4 vCPUs (AMD EPYC).", "r²SCAN+SOC single point with band energies (5 atoms, 54 k-points, with a search for the band edges over many further k-points): 38 s on 16 vCPUs (Intel Xeon).", "Together these used 12 vCPU-minutes."]}}